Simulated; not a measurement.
{"formula": "FeSn2F6", "space_group": "P-1", "property": "magnetic ordering temperature, exchange couplings and magnons", "method": {"name": "r²SCAN+U+rVV10 (U = 2.5 eV on Fe) fit to collinear orders' energies, with a classical Monte Carlo", "program": "The DFT code and UppASD 6.0.2", "known_error": "On oxides and fluorides with a U it was mostly too low, and came within a quarter of the measured ordering temperature for 7 of 9 in our first test but only 1 of 11 in a second, where it gave 0.1 to 2 times the measured one, and it was far too high for a ferromagnetic iodide."}, "notes": ["The couplings are from the energies of collinear orders, with the relaxed crystal held. 28 runs were made, in cells of up to 36 atoms. The k-meshes have 18 to 48 points.", "The magnons are from linear spin-wave theory without anisotropy.", "The Curie–Weiss temperature is much rougher than an ordering temperature, and can have the wrong sign where couplings compete.", "A coupling's neighbours are the number of such pairs that an atom of its first site has, on average.", "With the same couplings, quantum spins S would have mean-field and Curie–Weiss temperatures (S + 1)/S times as large as these classical ones.", "With a U the couplings and magnons may still be too strong. Classical spins order too low, which can hide that in the temperature.", "The values leave out spin–orbit coupling.", "The remaining notes are on the crystal's structure and ground state.", "In our tests on five chlorides and bromides, the gap in r²SCAN with a U was up to 1.5 eV too narrow. We have tested no fluoride, whose gap may be several eV too narrow.", "r²SCAN+U+rVV10 can choose the wrong magnetic order, or give one to a crystal that really has none."], "structure": {"cell": {"a": 4.205, "b": 5.938, "c": 5.981, "alpha": 61.4, "beta": 90.04, "gamma": 89.73}, "sites": [["Fe", "1a", 0, 0, 0], ["Sn", "2i", 0.1612, 0.3372, 0.3306], ["F", "2i", 0.2021, 0.3699, 0.8879], ["F", "2i", 0.2054, 0.8896, 0.7634], ["F", "2i", 0.2007, 0.7378, 0.3666]], "relaxed_in": "r²SCAN+U+rVV10 (U = 2.5 eV on Fe)", "starting_structure": "a calculated one from the Alexandria database"}, "values": {"neel_temperature_K": 2.3, "mean_field_temperature_K": 3.6, "curie_weiss_temperature_K": -4.3, "model_keeps_the_order": true, "magnon_bandwidth_meV": 0.51, "fastest_magnon_speed_km_per_s": 0.26, "slowest_magnon_speed_km_per_s": 0.1, "mean_spins_with_what_they_induce_μB": {"Fe": 4.0}, "chief_couplings": [{"pair": "Fe–Fe", "distance_Å": 4.21, "neighbours": 2, "spins": "opposed", "J_meV": -0.27}, {"pair": "Fe–Fe", "distance_Å": 5.94, "neighbours": 2, "spins": "opposed", "J_meV": -0.14}, {"pair": "Fe–Fe", "distance_Å": 5.98, "neighbours": 2, "spins": "opposed", "J_meV": -0.1}, {"pair": "Fe–Fe", "distance_Å": 6.09, "neighbours": 2, "spins": "parallel", "J_meV": -0.03}, {"pair": "Fe–Fe", "distance_Å": 7.26, "neighbours": 2, "spins": "parallel", "J_meV": 0.01}, {"pair": "Fe–Fe", "distance_Å": 7.29, "neighbours": 2, "spins": "parallel", "J_meV": -0.01}, {"pair": "Fe–Fe", "distance_Å": 7.31, "neighbours": 2, "spins": "parallel", "J_meV": -0.02}, {"pair": "Fe–Fe", "distance_Å": 7.31, "neighbours": 2, "spins": "parallel", "J_meV": 0.0}, {"pair": "Fe–Fe", "distance_Å": 7.38, "neighbours": 2, "spins": "opposed", "J_meV": 0.0}, {"pair": "Fe–Fe", "distance_Å": 7.42, "neighbours": 2, "spins": "opposed", "J_meV": 0.0}]}, "ground_state": {"method": "r²SCAN+U+rVV10", "program": "dft", "energy_above_hull_meV_per_atom": 85, "magnetic_order": "antiferromagnetic"}, "notes_on_the_results": {"notes": ["They are fitted to E = −Σ J e·e over pairs of unit vectors, so a positive J favours parallel spins. There are 11 couplings, out to 8.4 Å, which take in those of longer bonds. Of the couplings, 1 is too small to tell from none, and taken as none. The fit misses the energies by 0.00 meV per spin, where those energies span 1.0 meV per spin.", "All of one atom's couplings add up to: Fe +0.93 meV. In such a sum each counts as positive where it favours this order. In the model, parallel spins lie 1.0 meV per spin above this order, with the structure held.", "In the model this order is stable against every small turn, so no spiral, canting or other order lies lower.", "The remaining notes are on the crystal's structure and ground state.", "Another structure of this formula, one from Alexandria in space group P2_1/c, lies 34 meV per atom below the crystal."]}, "run_times": {"this_property": ["r²SCAN+U+rVV10 single point, 28 runs (spin-polarised): from 8 s (18 atoms, 36 k-points) to 29 s (36 atoms, 24 k-points) on 16 vCPUs (AMD EPYC), summing to 8.1 min.", "UppASD, classical Heisenberg Monte Carlo temperature scan with the model's ground state and spin waves (2 spins and 20 couplings per cell, supercells of some thousands of spins): 15 s on 16 vCPUs (Intel Xeon).", "Together these used 2.2 vCPU-hours."]}}